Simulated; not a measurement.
{"formula": "Zn3MnS4", "space_group": "P-43m", "property": "effective masses", "method": {"name": "r²SCAN without spin–orbit coupling or phonons, as the bare bands' conductivity masses, averaged over each edge's carriers at 300 K", "program": "The DFT code and BoltzTraP2 26.3.1", "known_error": "We have no test on magnets, whose masses depend strongly on the functional."}, "notes": ["The distance to the next band is the least at one k-point, among the states within 0.1 eV of the edge.", "The masses are averaged over magnetic domains.", "The moments are held in their order, which a real crystal may have lost at 300 K. Another order, even of nearly the same energy, can halve or double a heavy mass.", "The remaining notes are on the crystal's structure and ground state.", "r²SCAN can choose the wrong magnetic order, or give one to a crystal that really has none."], "caution": "The crystal's structure or ground state is in some doubt; see the notes after the results.", "structure": {"cell": {"a": 5.44}, "sites": [["Zn", "3c", 0, 0.5, 0.5], ["Mn", "1a", 0, 0, 0], ["S", "4e", 0.2546, 0.2546, 0.2546]], "relaxed_in": "r²SCAN", "starting_structure": "a calculated one from the Alexandria database"}, "values": {"electron_mass_mₑ": 0.28, "electron_density_of_states_mass_mₑ": 0.27, "effective_density_of_conduction_states_at_300_K_per_cm3": 3.5e+18, "distance_to_the_next_conduction_band_of_its_spin_eV": 0.15, "hole_mass_mₑ": 0.88, "hole_density_of_states_mass_mₑ": 3.3, "effective_density_of_valence_states_at_300_K_per_cm3": 1.5e+20, "distance_to_the_next_valence_band_of_its_spin_eV": 0.0}, "ground_state": {"method": "r²SCAN", "program": "dft", "energy_above_hull_meV_per_atom": 17, "magnetic_order": "antiferromagnetic"}, "notes_on_the_results": {"notes": ["The magnetic cell is twice as large as the crystal's primitive cell. That folds the bands, so the next band can be the same one, brought from another wavevector.", "The remaining notes are on the crystal's structure and ground state.", "Another structure of this formula, one from the Materials Project in space group P3m1, lies 6 meV per atom below the crystal.", "Without a U, the gap in r²SCAN of a compound with moments on an open d shell can be several times too narrow."]}, "run_times": {"this_property": ["r²SCAN single point with band energies, 6 runs (16 atoms, 128 k-points, spin-polarised): from 15 s (bands at 27 k-points) to 71 s (bands at 320 k-points) on 16 vCPUs (AMD EPYC), summing to 4.5 min.", "BoltzTraP2, band interpolation and Boltzmann transport (16 atoms, 14 bands, 574 irreducible k-points): 12 s on 4 vCPUs (Intel Xeon).", "Together these used 73 vCPU-minutes."]}}